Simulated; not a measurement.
{"molecule": "AgS", "what": "How silver monosulfide ionises, takes up an electron and breaks into ions, in the gas", "formula": "AgS", "about": "Each species is calculated as one molecule in vacuum, in its lowest form found. Molecules are chosen to fill series, and some have never been made.", "series": ["The ions of MS, in the gas", "Ions by the loss of S from MS, in the gas"], "method": {"program": "PySCF 2.15.1, with density fitting. Our own code converges most of its orbitals, by direct minimisation, moves the atoms, and does some of its sums in a faster order.", "structures": "Relaxed in ωB97X-D3(BJ) and def2-TZVP (def2-SVP on C and H past 12 atoms), with core potentials beyond Kr, and with diffuse s and p functions for an anion. Differences of its forces gave the harmonic vibrations. Hirshfeld's charges and spins rest on spherical, spin-restricted Hartree–Fock atoms in their ground configurations, with fractional fillings.", "search": "A neutral's shapes, conformers and spins were searched with the learned potential OrbMol-v2, and then with DFT. Each ion was relaxed in its likely spins, first in def2-SVP, from the neutral's structure, from forms that the potential proposed and, with up to 8 atoms, from stretched and bent ones. It's the lowest form that any start reached, even if its bonds changed. Other isomers weren't searched for, and may lie lower.", "energies": "Differences of single points on those structures, with all electrons and scalar relativity (X2C), in x2c-TZVPPall with diffuse s, p and d functions (on H, x2c-TZVPall with a diffuse s). Each electronic state is the lowest found in ωB97X-D3(BJ), and the other methods start from it. Open shells are unrestricted, and so is a singlet where that was found to lower it. The main method is ωB97M-V, whose VV10 term is added after convergence, and B2GP-PLYP is a double hybrid. Each species has the spin that is lowest in ωB97M-V, unless all three other functionals put another lower. PBE0, and r²SCAN more so, tend to spread a hole or an extra electron too widely, which makes such ions too stable. An anion counts only if it holds its electron, in ωB97M-V and at its own structure, since the energy of one that doesn't depends on the basis.", "CCSD(T)": "On BHandHLYP's determinant of the same state, in x2c-QZVPPall with diffuse s to f functions (on H, x2c-TZVPPall with diffuse s and p). The empty orbitals are cut to the natural ones with fillings over about 10⁻⁴, and MP2 adds the rest. The valence is correlated, with the outer core of groups 1 to 12 and the filled d shell of groups 13 and 14. It isn't extrapolated to a complete basis.", "shared_terms": "Every method's value includes the same spin–orbit shift, from two-component X2C with Boettger's screening, in a split-valence basis, with 30% exact and 70% non-collinear Slater exchange, whose spin part is scaled where a transition metal's spin would otherwise change. In tests that scaling itself lowered a state by up to 0.14 eV (2% of an ionisation energy), and which states had it isn't recorded. The shift can also miss much of a degenerate level's lowering, which matters most in small radicals of heavy metals. Adiabatic values and thresholds are for 0 K, with the same unscaled zero-point energies. Vertical ones have none. An affinity is positive where the anion lies below the neutral."}, "checks_against_measurements": ["On 24 measured vertical ionisation energies of transition metals' compounds (d⁰ and d¹⁰ halides and oxides, metallocenes and two carbonyls), ωB97M-V is off by a mean of 0.22 eV (2.3%), which passes the limit of 5% that was set beforehand, as do its trends. It had no case like this one, so this counts as unchecked.", "On 23 measured adiabatic ionisation energies of transition metals' compounds (small oxides, carbonyls, Cp compounds and three monofluorides), ωB97M-V is off by a mean of 0.22 eV (2.9%), which passes the limit of 5% that was set beforehand, as do its trends. It had no case like this one, so this counts as unchecked.", "On 36 measured adiabatic electron affinities of transition metals' compounds (mostly oxides and carbonyls, with only two halides), ωB97M-V is off by a mean of 0.20 eV (9.8%), which passes the limit of 12% that was set beforehand, as do its trends. It had no case like this one, so this counts as unchecked.", "On 14 measured vertical detachment energies (two thirds of them of metal halides' closed-shell anions), ωB97M-V is off by a mean of 0.13 eV (2.7%), but that is too few to judge. It gave no value for 1 more. Its mean signed error is -2.0%, and its largest is 0.22 eV. Its differences between related molecules are 17% off, and 5 of the 5 that are clearly not zero have the right sign. The other methods' mean errors are PBE0-D3(BJ) 11.1% on 14, r²SCAN-D4 15.0% on 14, B2GP-PLYP-D3(BJ) 5.4% on 14, CCSD(T) 1.2% on 14.", "On 16 measured thresholds of dissociative ionisation (of halomethanes, three hydrides and three carbonyls), ωB97M-V is off by a mean of 0.25 eV (2.1%), which passes the limit of 3% that was set beforehand, as do its trends. It had no case like this one, so this counts as unchecked.", "Vertical affinities and the other thresholds have no check of their own."], "check_of_the_search": "120 of these molecules, of up to 25 atoms, were drawn at random and calculated again from other starts, with twice the search. Of 63 main-group ones, 59 kept their ionisation energies and adiabatic affinity within 0.05 eV (about 0.5% of an ionisation energy), and in 1 a value changed by over 0.2 eV or only one search found the ion. Of 57 with a transition metal, 54 kept their ionisation energies and adiabatic affinity within 0.05 eV (about 0.5% of an ionisation energy), and in none a value changed by over 0.2 eV or only one search found the ion.", "check_in_a_second_code": "Psi4 1.11 repeated ωB97M-V's single points for 56 small molecules drawn at random, from its own first guess and with no search for the electronic state. Of 99 adiabatic ionisation energies and affinities, 88 agree within 0.02 eV (about 0.2% of an ionisation energy, or 1% of an affinity), and 9 differ by over 0.1 eV. In 8 of those Psi4's total energies are the higher, as they would be if it stopped in a higher state. The median difference is 0.3 meV. ", "doubts": ["Some of these results are doubtful; see the notes after them."], "ionisation": {"vertical_ionisation_energy": {"eV": {"ωB97M-V": 8.39, "PBE0-D3(BJ)": 8.43, "r²SCAN-D4": 8.49, "B2GP-PLYP-D3(BJ)": 8.38, "CCSD(T)": 8.43}, "agreement": "They agree on its sign, and span 0.11 eV (1% of ωB97M-V's).", "of_which_eV": {"spin–orbit": 0.02}}, "adiabatic_ionisation_energy": {"eV": {"ωB97M-V": 8.34, "PBE0-D3(BJ)": 8.4, "r²SCAN-D4": 8.49, "B2GP-PLYP-D3(BJ)": 8.34, "CCSD(T)": 8.38}, "agreement": "They agree on its sign, and span 0.15 eV (2% of ωB97M-V's).", "of_which_eV": {"zero-point": -0.01, "spin–orbit": 0.02}}, "the_ion's_relaxation_from_the_neutral's_structure_in_ωB97M-V_eV": -0.05, "the_orbital_that_is_emptied_in_ωB97M-V": {"percent_on": {"S 3p": 96}, "rms_radius_Å": 1.4, "without_that_electron_it_is_a": "triplet"}}, "attachment": {"vertical_electron_affinity": {"eV": {"ωB97M-V": 1.79, "PBE0-D3(BJ)": 1.85, "r²SCAN-D4": 1.96, "B2GP-PLYP-D3(BJ)": 1.97, "CCSD(T)": 2.03}, "agreement": "They agree on its sign, and span 0.24 eV (13% of ωB97M-V's).", "of_which_eV": {"spin–orbit": -0.02}}, "adiabatic_electron_affinity": {"eV": {"ωB97M-V": 1.79, "PBE0-D3(BJ)": 1.86, "r²SCAN-D4": 1.98, "B2GP-PLYP-D3(BJ)": 1.98, "CCSD(T)": 2.04}, "agreement": "They agree on its sign, and span 0.25 eV (14% of ωB97M-V's).", "of_which_eV": {"zero-point": 0.0, "spin–orbit": -0.02}}, "anion's_vertical_detachment_energy": {"eV": {"ωB97M-V": 1.81, "PBE0-D3(BJ)": 1.87, "r²SCAN-D4": 1.98, "B2GP-PLYP-D3(BJ)": 1.99, "CCSD(T)": 2.05}, "agreement": "They agree on its sign, and span 0.24 eV (13% of ωB97M-V's).", "of_which_eV": {"spin–orbit": -0.02}}, "the_ion's_relaxation_from_the_neutral's_structure_in_ωB97M-V_eV": -0.01, "the_extra_electron's_orbital_in_the_relaxed_anion_in_ωB97M-V": {"percent_on": {"S 3p": 94}, "rms_radius_Å": 1.6, "without_that_electron_it_is_a": "doublet"}}, "breaking": {"a_threshold_is": "The least energy that an electron has to bring, for two parts at rest in their lowest forms. An ion can appear later than that, since no barrier or rate of breaking is calculated, and attachment happens only at the molecule's resonances, which aren't calculated either. A negative threshold means that the step gives out energy. To break a bond into neutrals or an ion pair, an electron usually has to excite the molecule first, which can take several eV more than the energy given. Only the breaks that are listed were calculated, and another, such as one within a ligand or the loss of H2 or HX, may need less.", "breaks": [{"parts": [{"species": "Ag", "name": "silver atom", "spins": {"Ag": "doublet", "Ag⁺": "singlet", "Ag⁻": "singlet"}, "in_ωB97M-V_eV": {"adiabatic ionisation energy": 7.26, "adiabatic electron affinity": 1.09}}, {"species": "S", "name": "sulfur atom", "spins": {"S": "triplet", "S⁺": "quartet", "S⁻": "doublet"}, "in_ωB97M-V_eV": {"adiabatic ionisation energy": 10.38, "adiabatic electron affinity": 2.13}}], "thresholds": [{"bond dissociation energy at 0 K": "AgS → Ag + S", "eV": {"ωB97M-V": 2.41, "PBE0-D3(BJ)": 2.3, "r²SCAN-D4": 2.44, "B2GP-PLYP-D3(BJ)": 2.22, "CCSD(T)": 2.22}, "agreement": "They agree on its sign, and span 0.22 eV (9% of ωB97M-V's).", "of_which_eV": {"zero-point": -0.02, "spin–orbit": 0.02}}, {"dissociative ionisation": "e⁻ + AgS → Ag⁺ + S + 2 e⁻", "eV": {"ωB97M-V": 9.68, "PBE0-D3(BJ)": 9.93, "r²SCAN-D4": 10.23, "B2GP-PLYP-D3(BJ)": 9.77, "CCSD(T)": 9.78}, "agreement": "They agree on its sign, and span 0.55 eV (6% of ωB97M-V's).", "of_which_eV": {"zero-point": -0.02, "spin–orbit": 0.03}, "dissociation_energy_of_AgS⁺_into_these_in_ωB97M-V_eV": 1.34}, {"dissociative ionisation": "e⁻ + AgS → Ag + S⁺ + 2 e⁻", "eV": {"ωB97M-V": 12.8, "PBE0-D3(BJ)": 12.7, "r²SCAN-D4": 12.81, "B2GP-PLYP-D3(BJ)": 12.48, "CCSD(T)": 12.47}, "agreement": "They agree on its sign, and span 0.34 eV (3% of ωB97M-V's).", "of_which_eV": {"zero-point": -0.02, "spin–orbit": 0.03}, "dissociation_energy_of_AgS⁺_into_these_in_ωB97M-V_eV": 4.46}, {"dissociative attachment": "e⁻ + AgS → Ag⁻ + S", "eV": {"ωB97M-V": 1.33, "PBE0-D3(BJ)": 1.18, "r²SCAN-D4": 1.22, "B2GP-PLYP-D3(BJ)": 1.07, "CCSD(T)": 0.94}, "agreement": "They agree on its sign, and span 0.39 eV (29% of ωB97M-V's).", "of_which_eV": {"zero-point": -0.02, "spin–orbit": 0.02}, "dissociation_energy_of_AgS⁻_into_these_in_ωB97M-V_eV": 3.12}, {"dissociative attachment": "e⁻ + AgS → Ag + S⁻", "eV": {"ωB97M-V": 0.28, "PBE0-D3(BJ)": 0.23, "r²SCAN-D4": 0.31, "B2GP-PLYP-D3(BJ)": 0.21, "CCSD(T)": 0.2}, "agreement": "They agree on its sign, and span 0.11 eV (39% of ωB97M-V's).", "of_which_eV": {"zero-point": -0.02, "spin–orbit": 0.01}, "dissociation_energy_of_AgS⁻_into_these_in_ωB97M-V_eV": 2.08}, {"ion pair": "e⁻ + AgS → Ag⁺ + S⁻ + e⁻", "eV": {"ωB97M-V": 7.55, "PBE0-D3(BJ)": 7.86, "r²SCAN-D4": 8.1, "B2GP-PLYP-D3(BJ)": 7.77, "CCSD(T)": 7.75}, "agreement": "They agree on its sign, and span 0.55 eV (7% of ωB97M-V's).", "of_which_eV": {"zero-point": -0.02, "spin–orbit": 0.01}}]}], "notes": ["In ωB97M-V the lowest dissociative ionisation here is e⁻ + AgS → Ag⁺ + S + 2 e⁻, at 9.68 eV. It's the lowest in the other methods too.", "In ωB97M-V the lowest dissociative attachment here is e⁻ + AgS → Ag + S⁻, at 0.28 eV. It's the lowest in the other methods too."]}, "structures": [{"species": "AgS", "spin": "doublet", "⟨S²⟩_in_ωB97M-V": 0.75, "spins_relaxed": ["doublet", "quartet"], "starts_relaxed": {"by the learned potential": 14, "by DFT": 6}, "in_ωB97X-D3(BJ)": {"parts": [{"part": "Ag", "count": 1, "Hirshfeld_charge_e": 0.33, "Hirshfeld_spin": 0.05}, {"part": "S", "count": 1, "distances_Å": {"Ag–S": 2.294}, "Hirshfeld_charge_e": -0.33, "Hirshfeld_spin": 0.95}], "zero_point_energy_eV": 0.021, "harmonic_wavenumbers_cm⁻¹": "340", "atoms_Å": "Ag 0.000 0.000 0.000; S 0.314 0.777 2.136"}}, {"species": "AgS⁺", "spin": "triplet", "⟨S²⟩_in_ωB97M-V": 2.01, "spins_relaxed": ["singlet", "triplet"], "electronic_energies_of_other_low_spins_over_this_one_eV": {"singlet": {"ωB97M-V": 0.47, "PBE0-D3(BJ)": 0.4, "r²SCAN-D4": 0.35, "B2GP-PLYP-D3(BJ)": 0.46, "note": "This is a mixture of spins (⟨S²⟩ is 1.01 in ωB97M-V), so the pure singlet's gap may differ much. It's probably about twice as large."}}, "starts_relaxed": {"by DFT": 8}, "in_ωB97X-D3(BJ)": {"parts": [{"part": "Ag", "count": 1, "Hirshfeld_charge_e": 0.68, "Hirshfeld_spin": 0.1}, {"part": "S", "count": 1, "distances_Å": {"Ag–S": 2.399}, "Hirshfeld_charge_e": 0.33, "Hirshfeld_spin": 1.9}], "zero_point_energy_eV": 0.015, "harmonic_wavenumbers_cm⁻¹": "244", "atoms_Å": "Ag 0.000 0.000 0.000; S 0.294 0.763 2.255"}}, {"species": "AgS⁻", "spin": "singlet", "spins_relaxed": ["singlet", "triplet"], "starts_relaxed": {"by DFT": 8}, "in_ωB97X-D3(BJ)": {"parts": [{"part": "Ag", "count": 1, "Hirshfeld_charge_e": -0.13}, {"part": "S", "count": 1, "distances_Å": {"Ag–S": 2.244}, "Hirshfeld_charge_e": -0.87}], "zero_point_energy_eV": 0.023, "harmonic_wavenumbers_cm⁻¹": "370", "atoms_Å": "Ag 0.000 0.000 0.000; S 0.279 0.795 2.080"}}], "notes_on_the_results": {"doubts": ["ωB97M-V is 0.38 eV from CCSD(T) for e⁻ + AgS → Ag⁻ + S, so the main value is unsure."]}, "run_times": ["search over shapes, conformers and spins, with the learned potential OrbMol-v2 (2 atoms): 11 s on 4 vCPUs (AMD EPYC).", "ωB97X-D3(BJ) relaxations of a neutral species, with its vibrations, and its single points in four functionals and with spin–orbit coupling, and its ions at that structure, its Hartree–Fock orbitals and its dipole in small fields, in PySCF, 3 runs (1 to 2 atoms): 23 to 196 s each on 4 vCPUs (AMD EPYC).", "CCSD(T) in a quadruple-zeta basis, in PySCF, 3 runs (2 atoms): 96 to 161 s each on 8 vCPUs (AMD EPYC, Intel Xeon).", "ωB97X-D3(BJ) relaxations of a cation, with its vibrations, and its single points in four functionals and with spin–orbit coupling, in PySCF, 3 runs (1 to 2 atoms): 10 to 115 s each on 4 vCPUs (AMD EPYC, Intel Xeon).", "ωB97X-D3(BJ) relaxations of an anion, with its vibrations, and its single points in four functionals and with spin–orbit coupling, in PySCF, 3 runs (1 to 2 atoms): 16 to 172 s each on 4 vCPUs (AMD EPYC).", "CCSD(T) in a quadruple-zeta basis, in PySCF, 6 runs (1 atoms): 6 to 39 s each on 4 vCPUs (AMD EPYC)."]}